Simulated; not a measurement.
{"formula": "Cs3AcSb2O6", "space_group": "P-3m1", "property": "spin–orbit splittings at the band edges", "method": {"name": "r²SCAN with spin–orbit coupling", "program": "dft", "known_error": "In our tests on 11 semiconductors with no atom heavier than tellurium, r²SCAN's split-off energies were typically 5% under the measured ones (in Carrier and Wei, arXiv:cond-mat/0403409), while its gaps are usually too narrow, and its spin splittings have had only one test against measurement (Sakano et al., arXiv:1205.3005)."}, "notes": ["The bands, and so the gap, were made self-consistent with spin–orbit coupling, with no atom moved.", "The crystal has an inversion, which with time reversal keeps every level twofold, so no band's spins are split.", "The remaining notes are on the crystal's structure and ground state.", "The gap in r²SCAN+rVV10 is typically 20 to 30% too narrow, by our tests."], "values": {"r²SCAN_gap_without_the_coupling_eV": 3.36, "r²SCAN_gap_with_the_coupling_eV": 3.35, "valence_top_at": "L", "conduction_bottom_at": "K", "valence_spin_splitting_meV": 0, "valence_spin_splitting_coefficient_α_eV_Å": 0, "conduction_spin_splitting_meV": 0, "conduction_spin_splitting_coefficient_α_eV_Å": 0}, "structure": {"cell": {"a": 6.439, "c": 7.886}, "sites": [["Cs", "1a", 0, 0, 0], ["Cs", "2d", "1/3", "2/3", 0.3362], ["Ac", "1b", 0, 0, 0.5], ["Sb", "2d", "1/3", "2/3", 0.8031], ["O", "6i", 0.1805, 0.8195, 0.6857]], "relaxed_in": "r²SCAN+rVV10", "starting_structure": "a calculated one from the Alexandria database"}, "ground_state": {"method": "r²SCAN+rVV10", "program": "dft", "energy_above_hull_meV_per_atom": 0, "magnetic_order": "none"}, "notes_on_the_results": {"notes": ["Without the coupling, neither edge is a threefold level that lies clear of the other bands, so no split-off energy is given."]}, "run_times": {"this_property": ["r²SCAN single point, 2 runs (12 atoms): 5 s (36 k-points) and 10 s (144 k-points) on 4 vCPUs (AMD EPYC).", "r²SCAN single point with band energies, 2 runs (12 atoms, 36 k-points, bands at 65 k-points): 13 to 14 s each on 4 vCPUs (AMD EPYC).", "r²SCAN+SOC single point with band energies (12 atoms, 36 k-points, with a search for the band edges over many further k-points): 3.6 min on 16 vCPUs (AMD EPYC).", "Together these used 61 vCPU-minutes."]}}